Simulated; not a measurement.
{"step": "SiH3N(CH3)2* → SiH2N(CH3)2* + H*", "covered_by": "acac*, 3 in the cell, or 1.9 a nm²", "abbreviations": {"acac": "acetylacetonate, C5H7O2"}, "face": "NiSi(111)", "about": "Part of a network of reactions for the thermal atomic layer deposition of NiSi on itself. The slab was cut from the crystal at rev-vdW-DF2's lattice (a = 5.156, b = 3.364, c = 5.600 Å), and is 8.2 Å thick, with its lowest 57% of atoms held and Ni and Si outermost. In rev-vdW-DF2 it had the lowest surface energy, by only 1 to 3%, of 39 endings of 9 low-index faces that aren't polar, each in its smallest cell, at chemical potentials midway between those of the film's equilibria with its two neighbouring solids. In rev-vdW-DF2's tests of this slab with Cl, CO and an adatom, a finer k-mesh than the energies' moved an energy of adsorption by up to 0.01 eV (0.8%), a wider cell (where the site was the same) by 0.009 eV (0.7%), and more held layers by 0.03 eV (2.3%), where the percentages are of those energies' mean size.", "method": "Plane-wave PAW DFT in our DFT code. rev-vdW-DF2 made the structures and vibrations, from starts that learned potentials proposed, and r²SCAN+rVV10, optB88-vdW and RPBE are single points on those structures. optB88-vdW is close kin to rev-vdW-DF2, so their agreement shows little. RPBE has no dispersion, so it binds large fragments too weakly, to the slab and to each other. A star marks what is adsorbed. Energies are electronic, with no zero-point energy unless they say so. PET-MAD ran with D3 dispersion. The slab is Ni56Si64, with its lowest 68 atoms held, in a cell of 1.54 nm² by 27.5 Å, with a dipole correction. Its k-mesh is 2×2 shifted for structures and 3×3 shifted for energies, which are extrapolated from a Gaussian smearing of 0.2 eV. Each energy had a search for lower electronic states. rev-vdW-DF2's also tested for a magnet, and the other methods have spin only where it found one. In a bond or a structure the slab's atoms are marked (s) and the layer's (l), and z is from the slab's highest atom under the layer alone. Atoms count as bonded within 1.22 times the sum of their covalent radii plus 0.1 Å, and hollows of different stacking aren't told apart. Wavenumbers are with the slab held still, so by the reduced mass the stretch of a bond to one of its atoms is too low, by up to about half where that atom is much the lighter. The layer is held still too, so the stretch of a heavy atom's bond to one of its light atoms can be several times too low. The layer's copies are spectators, and whatever the equation names is added to them. Every structure has that same count, which stay whole on the slab but are arranged anew, and its energy is taken against the layer alone, as its own search arranged it, which needn't be the lowest way. What is added can squeeze the spectators into the rest of a small cell, which can cost more than on a wide face at this coverage. Only a metal atom that is added, bare or in a complex, may bond to spectators, and not if one of its ligands is their like. Any other bond to one counts as another species, and so as another step. Whether such a layer would form, or last at a process's temperature, isn't tested here. Each reactant and product is at its lowest found, in a cell of its own with the whole layer. But SiH3N(CH3)2* was sought by landing the free molecule, so a lower form may lie behind a barrier. A path may pass through such a form, and the values still count from the given one.", "the_layer_alone_in_rev-vdW-DF2": {"copies_by_their_bonds": {"C to 1 Ni; C to 1 Si; O to 1 Si (×2)": 2, "C to 1 Si (×2); O to 1 Ni; O to 1 Si": 1}}, "search": "The learned potential PET-MAD began 18 scans and 40 guesses with the bonds half made, tried tops in 80 further arrangements of the spectators, and refined the lowest. DFT tried 3 of its lowest paths, and a lower one may exist. Moves between sites, of the spectators too, are taken to be faster than the step.", "known_errors": ["Against 15 barriers of small molecules on Ru, Rh, Ir and NiAl, derived from measurements (three are those of functionals that match molecular beams, one of them RPBE), the mean absolute error was 0.41 eV (46% of the mean size) in rev-vdW-DF2, 0.50 (55%) in r²SCAN+rVV10, 0.35 (39%) in optB88-vdW and 0.16 (18%) in RPBE. On average rev-vdW-DF2 put the 7 from the gas 0.56 eV (77%) too low, the 5 splittings on the surface 0.29 eV (31%) too low and the 3 recombinations 0.28 eV (22%) too high. In rev-vdW-DF2, 29 differences between them of over 0.2 eV (0.87 on average) were 58% off, and 86% had the right sign. So rev-vdW-DF2 missed our pass mark (0.2 eV and 25%, with differences under 50% off and 85% right in sign). RPBE met it. Trends between faces are barely tested. No measured case had a halogen, a precursor or a large ligand, or was on Mo or a silicide.", "That check is of clean faces. Among spectators only two values were checked, water's binding among O on Ru and CO's barrier to burning among O on Rh (with 0.44 of a layer, against the measured 0.5), and the mean absolute error was 0.18 eV (20% of the mean size) in rev-vdW-DF2, 0.33 (37%) in r²SCAN+rVV10, 0.18 (21%) in optB88-vdW and 0.27 (30%) in RPBE. These are too few for a pass.", "A lower arrangement may exist. A fragment that is no step's reactant has seldom had such a start.", "Of 161 random states and tops on covered faces, a search twice as long from another seed found one lower by over 0.1 eV for 29 (18%), by 1.12 eV at most, and only a higher one for 25. It found one for 1 of the 2 that had none.", "In 14 random cases with no spin in the narrower cells, VASP's r²SCAN+rVV10 gave the saddles' heights over their two ends within 0.008 eV of this program's on average (1.0% of their mean size), and 0.04 eV at worst."], "outcome": "The top is a saddle that was converged on DFT's forces, with a negative curvature along its mode. DFT relaxations from its two sides gave the structures before and after it. Those could stop at 0.05 eV/Å, so either may be a shelf and no true minimum.", "top_above_the_reactants_eV": {"covered": {"rev-vdW-DF2": 0.35, "r²SCAN+rVV10": 0.25, "optB88-vdW": 0.36, "RPBE": 0.52, "range": "0.27 eV, 73% of their mean size (0.11 eV without RPBE)"}, "clean": {"rev-vdW-DF2": 0.08, "r²SCAN+rVV10": 0.06, "optB88-vdW": 0.13, "RPBE": 0.12}}, "top_above_the_free_molecule_eV": {"covered": {"rev-vdW-DF2": -0.13, "r²SCAN+rVV10": -0.29, "optB88-vdW": -0.27, "RPBE": 0.97, "range": "1.26 eV, 304% of their mean size (0.16 eV without RPBE)", "signs": "differ, but only by RPBE's"}, "clean": {"rev-vdW-DF2": -1.13, "r²SCAN+rVV10": -1.33, "optB88-vdW": -1.11, "RPBE": 0.03}}, "rise_of_the_top_from_the_clean_face_eV": {"rev-vdW-DF2": 1.0, "r²SCAN+rVV10": 1.04, "optB88-vdW": 0.84, "RPBE": 0.94, "range": "0.20 eV, 21% of their mean size (0.20 eV without RPBE)", "signs": "agree"}, "entrance": "PET-MAD pressed the molecule through the layer onto the slab and lifted it off in several ways, and DFT relaxed only the highest point of the lowest one or two, with the height of its centre held and springs that keep its bonds from stretching far, which can raise it. A point whose layer then moved by over 0.8 Å is passed over, so the easiest way in may be lower. It lay 5.7 Å from the slab, and at -0.11 eV against the free molecule in rev-vdW-DF2. So no clear barrier over the gas was seen, but the potential may hide one further in. The layer moved by up to 0.3 Å in that relaxation, so a point further in may lie higher.", "rates": {"about": "By transition-state theory, at kT/h over the highest in free energy of the top and the two sides, with no tunnelling, diffusion or count of equivalent paths. Where two fragments meet, a constant is per site, and is to be multiplied by both coverages. The adsorbate's atoms vibrate harmonically on a rigid slab, with imaginary modes and those under 50 cm⁻¹ raised to that, which understates the entropy of what is loosely bound. They leave out the layer's own vibrations and the entropy of its arrangements. The products apart have no energy here, so no rise to them is counted.", "°C": [200, 300, 400], "forward": {"rev-vdW-DF2_zero_point_change_to_the_top_eV": -0.06, "rev-vdW-DF2_prefactor_over_the_top_at_300_°C_per_s": "9.9e+11", "log10_rate_constant_per_s": {"rev-vdW-DF2": [8.9, 9.5, 9.9], "r²SCAN+rVV10": [10.0, 10.3, 10.6], "optB88-vdW": [8.8, 9.4, 9.8], "RPBE": [7.1, 8.0, 8.6], "range": [2.9, 2.3, 2.0], "range_without_RPBE": [1.2, 0.9, 0.8]}}, "from_the_gas": {"about": "Of an ideal gas that is trapped at every collision, and then either leaves or takes this step, on 15 sites a nm². It assumes a free way to where the path begins, which may be a ready hole in the layer, so the real chance may be orders of magnitude lower.", "collisions_per_site_and_s_at_10_Pa": [9300.0, 8500.0, 7800.0], "log10_chance_per_collision_if_the_way_in_is_free": {"rev-vdW-DF2": [-3.3, -3.5, -3.6], "r²SCAN+rVV10": [-1.7, -2.1, -2.4], "optB88-vdW": [-1.9, -2.3, -2.6], "RPBE": [-15.1, -13.2, -11.8], "range": [13.4, 11.1, 9.4], "range_without_RPBE": [1.6, 1.4, 1.2]}}}, "in_rev-vdW-DF2": {"apart": {"SiH3N(CH3)2*": "it lies clear of the slab", "H*": "H to 1 Si"}, "along_the_path": {"before": {"eV_against_the_top_on_the_structures_mesh": 0.0, "parting_Si10–H11_Å": 1.84, "bonded": "Si to 1 Ni and 1 Si; H to 1 Ni"}, "top": {"eV_against_the_top_on_the_structures_mesh": 0.0, "parting_Si10–H11_Å": 1.97, "bonded": "Si to 1 Ni and 1 Si; H to 1 Ni"}, "after": {"eV_against_the_top_on_the_structures_mesh": -0.18, "parting_Si10–H11_Å": 2.94, "bonded": "Si to 1 Ni and 1 Si; H to 1 Ni"}}, "at_the_top": {"bonds_to_the_slab_Å": {"Si10–Ni(s)": [2.42], "Si10–Si(s)": [2.72], "H11–Ni(s)": [1.5]}, "own_bonds_Å": {"C1–N5": 1.45, "N5–C6": 1.45, "N5–Si10": 1.74, "Si10–H12": 1.52, "Si10–H13": 1.5}, "bader_charge_e": 0.03, "bader_charges_e": {"C1": 0.34, "N5": -1.42, "C6": 0.34, "Si10": 2.26}, "work_function_eV": {"the_layer_alone": 3.85, "with_it": 3.83}, "wavenumbers_cm-1": "27 53 65 85 119 150 170 217 232 289 302 375 464 633 646 756 778 851 979 1055 1079 1122 1165 1259 1394 1411 1420 1422 1441 1461 1879 1978 2080 2843 2849 2901 2922 3000 3014", "to_the_nearest_spectators_Å": ["H11–O(l) 2.33", "H3–O(l) 2.77", "C1–H(l) 2.82"], "structure_Å": "C1 0.00 0.00 3.15; H2 0.27 1.04 2.90; H3 -0.80 -0.33 2.46; H4 -0.42 -0.02 4.17; N5 1.17 -0.86 3.09; C6 0.86 -2.25 3.37; H7 0.38 -2.34 4.36; H8 0.16 -2.68 2.61; H9 1.77 -2.87 3.36; Si10 2.56 -0.47 2.13; H11 2.93 -2.21 1.27; H12 2.45 1.04 2.02; H13 3.79 -0.81 2.93; Ni(s) 2.59 -1.56 -0.04; Si(s) 3.96 0.26 -0.08; O(l) 2.30 -4.45 1.41; O(l) -2.65 -2.15 1.47; H(l) -2.14 1.83 3.11"}}, "notes": ["SiH3N(CH3)2* is bound differently on the clean face (N to 1 Si), so the two faces' values are of unlike states.", "Some of the clean face's values are from a cell of another width.", "On the clean face, the saddle's mode hardly changes the reacting Si–H distance, so it's mainly another motion, such as a turn, a slide or an approach to the slab.", "The two faces' tops are bound in unlike ways, so their difference includes a change of path.", "In RPBE the reactant lies above the free molecule at this structure, so barriers and rates from that state mean little there."], "doubts": ["Some of these results are doubtful; see the notes after them."], "notes_on_the_results": {"doubts": ["In rev-vdW-DF2 1 of 5 starts of SiH3N(CH3)2* didn't stay as they were. The lowest of those became SiH2N(CH3)2* + H*, 0.15 eV above the given state, which may be short-lived.", "In rev-vdW-DF2 1 of 5 starts of SiH3N(CH3)2* on the clean face didn't stay as they were. The lowest of those became SiH2N(CH3)2* + H*, 0.48 eV below the given state, which may be short-lived.", "On PET-MAD 13 of 112 starts of SiH3N(CH3)2* on the clean face broke up, so it may split as it lands. Its state is only the lowest that stayed whole.", "On a rigid slab the saddle has no imaginary mode, so its lowest one is left out of the rates."]}, "run_times": ["a search for a fragment's layers with the learned potential PET-MAD (190 atoms): 1,984 s on 16 vCPUs (AMD EPYC).", "anneals by molecular dynamics, and relaxations with a learned potential, and not DFT (162 atoms): 159 s on one shared H100.", "relaxations with a learned potential, and not DFT (162 atoms): 2 s on one shared H100.", "rev-vdW-DF2 relaxation of a slab in our DFT code, 4 runs (162 atoms): 160 to 664 s each on 16 vCPUs (AMD EPYC).", "rev-vdW-DF2 single point on a slab in our DFT code, with a search for lower electronic states, 3 runs (162 to 175 atoms): 80 to 1,080 s each on 16 vCPUs (AMD EPYC, Intel Xeon).", "a search for a fragment's poses with the learned potential PET-MAD (133 atoms): 1,913 s on 16 vCPUs (Intel Xeon).", "a search for a step's saddles with the learned potential PET-MAD, 2 runs (133 to 175 atoms): 2,851 to 3,370 s each on 16 vCPUs (AMD EPYC, Intel Xeon).", "a search for a fragment's poses among spectators with the learned potential PET-MAD (175 atoms): 1,692 s on 16 vCPUs (Intel Xeon).", "rev-vdW-DF2 search for a saddle and its ends in our DFT code, with the learned potential PET-MAD choosing the steps (175 atoms): 1,706 s on 16 vCPUs (Intel Xeon).", "r²SCAN+rVV10 single point on a slab in our DFT code, with a search for lower electronic states, 2 runs (162 to 175 atoms): 442 to 934 s each on 16 vCPUs (AMD EPYC, Intel Xeon).", "optB88-vdW single point on a slab in our DFT code, with a search for lower electronic states, 2 runs (162 to 175 atoms): 122 to 168 s each on 16 vCPUs (AMD EPYC, Intel Xeon).", "RPBE single point on a slab in our DFT code, with a search for lower electronic states, 2 runs (162 to 175 atoms): 87 to 159 s each on 16 vCPUs (AMD EPYC).", "rev-vdW-DF2 force constants of an adsorbate by finite differences in our DFT code, 3 runs (175 atoms): 658 to 1,317 s each on 16 vCPUs (AMD EPYC, Intel Xeon)."]}